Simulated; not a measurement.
{"formula": "C16H24Cu3N2O22", "space_group": "P-1", "property": "magnetic ordering temperature, exchange couplings and magnons", "method": {"name": "r²SCAN+rVV10 fit to collinear orders' energies, with a classical Monte Carlo", "program": "The DFT code and UppASD 6.0.2", "known_error": "Our tests had too few crystals with such spins to give its error."}, "notes": ["These values belong to the calculated collinear order, which may well not be the real one, and another order would have others.", "The couplings are from the energies of collinear orders, with the relaxed crystal held. 14 runs were made, in cells of up to 134 atoms. The k-meshes have 8 to 18 points.", "This fit gave KCuF₃ five times its measured temperature, so with spins on Cu its temperatures may be far too high.", "The Curie–Weiss temperature is much rougher than an ordering temperature, and can have the wrong sign where couplings compete.", "A coupling's neighbours are the number of such pairs that an atom of its first site has, on average.", "With the same couplings, quantum spins S would have mean-field and Curie–Weiss temperatures (S + 1)/S times as large as these classical ones.", "An element's sites are numbered as they come in the structure.", "The remaining notes are on the crystal's structure and ground state.", "r²SCAN binds monovalent Cu in oxides too weakly against divalent Cu and the metal, by about 0.1 eV for each Cu atom in our test against measurement. So it makes Cu₂O unstable against CuO and Cu, though the real one is stable.", "Without a U, the gap in r²SCAN+rVV10 of a compound with moments on an open d shell can be several times too narrow.", "r²SCAN+rVV10 can choose the wrong magnetic order, or give one to a crystal that really has none."], "caution": "Some of these results are doubtful; see the notes after them.", "values": {"curie_temperature_K": 0.34, "mean_field_temperature_K": 2.1, "curie_weiss_temperature_K": -1.5, "model_keeps_the_order": true, "magnon_bandwidth_meV": 1.1, "mean_spins_with_what_they_induce_μB": {"Cu1": 1.0, "Cu2": 1.0}, "chief_couplings": [{"pair": "Cu1–Cu2", "distance_Å": 3.07, "neighbours": 2, "spins": "opposed", "J_meV": 0.01}, {"pair": "Cu1–Cu2", "distance_Å": 6.17, "neighbours": 2, "spins": "opposed", "J_meV": -0.35}, {"pair": "Cu2–Cu2", "distance_Å": 5.7, "neighbours": 1, "spins": "parallel", "J_meV": 0.04}, {"pair": "Cu2–Cu2", "distance_Å": 6.15, "neighbours": 1, "spins": "parallel", "J_meV": 0.04}, {"pair": "Cu2–Cu2", "distance_Å": 6.65, "neighbours": 1, "spins": "parallel", "J_meV": 0.01}, {"pair": "Cu1–Cu1", "distance_Å": 7.26, "neighbours": 2, "spins": "parallel", "J_meV": 0.02}]}, "structure": {"cell": {"a": 7.262, "b": 7.916, "c": 11.165, "alpha": 74.81, "beta": 82.99, "gamma": 76.18}, "sites": [["N", "2i", 0.4204, 0.4019, 0.4153], ["H", "2i", 0.0877, 0.4787, 0.6429], ["H", "2i", 0.1065, 0.563, 0.7531], ["H", "2i", 0.0671, 0.205, 0.4874], ["H", "2i", 0.0989, 0.2648, 1.0148], ["H", "2i", 0.232, 0.5079, 0.9914], ["H", "2i", 0.2584, 0.0878, 0.3147], ["H", "2i", 0.4055, 0.8166, 0.1238], ["H", "2i", 0.3591, 0.7576, 0.0066], ["H", "2i", 0.3398, 0.3773, 0.107], ["H", "2i", 0.3016, 0.1669, 0.8787], ["H", "2i", 0.4955, 0.8001, 0.364], ["H", "2i", 0.4429, 1.0008, 0.8414], ["Cu", "1a", 0, 0, 0], ["Cu", "2i", 0.1249, 0.634, 0.1819], ["C", "2i", 0.0666, 0.0565, 0.7302], ["C", "2i", 0.1684, 0.0779, 0.5067], ["C", "2i", 0.1867, 0.981, 0.63], ["C", "2i", 0.2757, 0.0125, 0.4104], ["C", "2i", 0.317, 0.8163, 0.6602], ["C", "2i", 0.3407, 0.7133, 0.7947], ["C", "2i", 0.4074, 0.8518, 0.4375], ["C", "2i", 0.4282, 0.7585, 0.561], ["O", "2i", -0.024, 0.2173, 0.7005], ["O", "2i", 0.0129, 0.5407, 0.7028], ["O", "2i", 0.0656, 0.9513, 0.8362], ["O", "2i", 0.0957, 0.2149, 0.945], ["O", "2i", 0.2147, 0.4531, 0.0821], ["O", "2i", 0.302, 0.7846, 0.0857], ["O", "2i", 0.2499, 0.5926, 0.839], ["O", "2i", 0.3119, 0.4382, 0.5029], ["O", "2i", 0.4067, 0.4939, 0.308], ["O", "2i", 0.452, 0.7581, 0.8536], ["O", "2i", 0.4268, 0.1291, 0.8326]], "relaxed_in": "r²SCAN+rVV10", "starting_structure": "a measured one from the Crystallography Open Database"}, "ground_state": {"method": "r²SCAN+rVV10", "program": "dft", "energy_above_hull_meV_per_atom": 226, "magnetic_order": "ferrimagnetic", "kind_of_order_is_decided_in_this_method": false}, "notes_on_the_results": {"notes": ["They are fitted to E = −Σ J e·e over pairs of unit vectors, so a positive J favours parallel spins. There are 7 couplings, out to 7.3 Å, which take in those of longer bonds. Of the couplings, 1 is too small to tell from none, and taken as none. The fit has no separate term for one bond within that reach, at 7.26 Å, so its coupling is either missing or taken in by others. The fit misses the energies by 0.00 meV per spin, where those energies span 0.51 meV per spin.", "All of one atom's couplings add up to: Cu1 +0.71, Cu2 +0.44 meV. In such a sum each counts as positive where it favours this order. In the model, parallel spins lie 0.45 meV per spin above this order, with the structure held.", "In the model this order is stable against every small turn, so no spiral, canting or other order lies lower.", "In one direction its order has next to no stiffness, since its layers or chains are hardly coupled or since couplings cancel, and a lone layer or chain of such spins never quite orders. So the Monte Carlo's figure is only an estimate: the temperature at which the order spreads across the finite sample that was simulated, or across one of its layers. Whether and where the real crystal orders would depend on its anisotropy and on quantum fluctuations, which are left out. In a ferrimagnet the Curie–Weiss temperature describes only the susceptibility far above the transition, and says little about the transition itself.", "The magnons are from linear spin-wave theory without anisotropy, and some spins twist almost freely, at least in one direction, so no stiffness is given for the long waves.", "The remaining notes are on the crystal's structure and ground state.", "The crystal's relaxation moved far from the starting structure.", "The magnetic order is undecided, since the lowest states are too close to rank with confidence."]}, "run_times": {"this_property": ["r²SCAN+rVV10 single point, 14 runs (spin-polarised): from 14 s (134 atoms, 8 k-points) to 53 s (67 atoms, 18 k-points) on 16 vCPUs, summing to 8.5 min.", "UppASD, classical Heisenberg Monte Carlo temperature scan with the model's ground state and spin waves (3 spins and 8 couplings per cell, supercells of some thousands of spins): 43 s on 16 vCPUs (AMD EPYC).", "Together these used 2.5 vCPU-hours."]}}